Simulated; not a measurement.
{"formula": "La2GeBr2", "space_group": "R-3m", "property": "spin–orbit splittings at the band edges", "method": {"name": "r²SCAN with spin–orbit coupling", "program": "dft", "known_error": "In our tests on 11 semiconductors with no atom heavier than tellurium, r²SCAN's split-off energies were typically 5% under the measured ones (in Carrier and Wei, arXiv:cond-mat/0403409), while its gaps are usually too narrow, and its spin splittings have had only one test against measurement (Sakano et al., arXiv:1205.3005)."}, "notes": ["The bands, and so the gap, were made self-consistent with spin–orbit coupling, with no atom moved.", "The crystal has an inversion, which with time reversal keeps every level twofold, so no band's spins are split.", "Coordinates of k are in the reciprocal axes of the conventional cell."], "caution": "The crystal's structure or ground state is in some doubt; see the notes after the results.", "structure": {"cell": {"a": 4.405, "c": 29.818}, "sites": [["La", "6c", 0, 0, 0.3905], ["Ge", "3a", 0, 0, 0], ["Br", "6c", 0, 0, 0.2169]], "relaxed_in": "r²SCAN+rVV10", "starting_structure": "a calculated one from the Alexandria database"}, "values": {"r²SCAN_gap_without_the_coupling_eV": 0.63, "r²SCAN_gap_with_the_coupling_eV": 0.58, "valence_top_at": "Γ", "conduction_bottom_at": "zone-boundary point k = (0, 0.5, 1)", "valence_spin_splitting_meV": 0, "valence_spin_splitting_coefficient_α_eV_Å": 0, "conduction_spin_splitting_meV": 0, "conduction_spin_splitting_coefficient_α_eV_Å": 0}, "ground_state": {"method": "r²SCAN+rVV10", "program": "dft", "energy_above_hull_meV_per_atom": 0, "magnetic_order": "none"}, "notes_on_the_results": {"notes": ["Without the coupling, neither edge is a threefold level that lies clear of the other bands, so no split-off energy is given.", "The remaining notes are on the crystal's structure and ground state.", "At its size, the gap in r²SCAN+rVV10 is typically 20 to 40% too narrow, by our tests, and can be under half the real one."]}, "run_times": {"this_property": ["r²SCAN single point, 2 runs (5 atoms): 6 s (50 k-points) and 11 s (338 k-points) on 4 vCPUs (Intel Xeon).", "r²SCAN single point with band energies, 3 runs (5 atoms, 196 k-points): from 9 s (bands at 12 k-points) to 15 s (bands at 95 k-points) on 4 vCPUs (Intel Xeon), summing to 34 s.", "r²SCAN+SOC single point with band energies (5 atoms, 100 k-points, with a search for the band edges over many further k-points): 9 s on 16 vCPUs (Intel Xeon).", "Together these used 5.8 vCPU-minutes."]}}